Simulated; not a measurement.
{"formula": "LaInF6", "space_group": "Fm-3m", "property": "infrared spectrum", "method": {"name": "r²SCAN, from the harmonic vibrations at Γ and the Born charges", "program": "dft", "known_error": "In our tests of r²SCAN on 200 measured infrared and Raman lines of 41 crystals, half of the frequencies were within 1.6% and nine in ten within 7%, soft ones worst, but no intensity was compared with a measurement."}, "notes": ["By symmetry, the optical modes are A1g + Eg + T2g, seen in Raman spectra alone; 3T1u, seen in infrared spectra alone; and T1g + T2u, seen in neither.", "Only a few kinds of bond are examined in naming a mode's motion, so it may also stretch others.", "The lines are at their harmonic, transverse frequencies, and a negative one is imaginary. Stability away from Γ wasn't calculated. Intensities are areas, averaged over directions and for a mole of the formula as it's written. A relative one has the largest as 100, and is null where symmetry forbids the line. Only the main shares of the kinetic energy are given.", "The remaining notes are on the crystal's structure and ground state.", "The gap of a halide in r²SCAN is typically 25 to 35% too narrow, by our tests."], "caution": "Some of these results are doubtful; see the notes after them.", "structure": {"cell": {"a": 8.814}, "sites": [["La", "4a", 0, 0, 0], ["In", "4b", 0.5, 0.5, 0.5], ["F", "24e", 0.2644, 0, 0]], "relaxed_in": "r²SCAN", "starting_structure": "a calculated one from the Alexandria database"}, "values": {"infrared_active_lines": 3, "strongest_line_cm-1": 459, "its_intensity_km_per_mol": 1882, "total_intensity_km_per_mol": 2498, "highest_polar_longitudinal_frequency_cm-1": 563, "lines": [{"frequency_cm-1": -4, "symmetry": "T1g", "relative_intensity": null, "raman_active": false, "kinetic_energy": "F 100%", "motion": "turns InF₆ groups"}, {"frequency_cm-1": 105, "symmetry": "T2u", "relative_intensity": null, "raman_active": false, "kinetic_energy": "F 100%", "motion": "bends InF₆ groups"}, {"frequency_cm-1": 138, "symmetry": "T1u", "relative_intensity": 33, "raman_active": false, "kinetic_energy": "F 70%, La 29%"}, {"frequency_cm-1": 193, "symmetry": "T2g", "relative_intensity": null, "raman_active": true, "kinetic_energy": "F 100%", "motion": "bends InF₆ groups"}, {"frequency_cm-1": 220, "symmetry": "T1u", "relative_intensity": 0, "raman_active": false, "kinetic_energy": "In 58%, La 31%"}, {"frequency_cm-1": 409, "symmetry": "Eg", "relative_intensity": null, "raman_active": true, "kinetic_energy": "F 100%", "motion": "stretches In–F antisymmetrically"}, {"frequency_cm-1": 459, "symmetry": "T1u", "relative_intensity": 100, "raman_active": false, "kinetic_energy": "F 89%", "motion": "stretches In–F antisymmetrically"}, {"frequency_cm-1": 590, "symmetry": "A1g", "relative_intensity": null, "raman_active": true, "kinetic_energy": "F 100%", "motion": "stretches In–F symmetrically"}]}, "ground_state": {"method": "r²SCAN", "program": "dft", "energy_above_hull_meV_per_atom": 93, "magnetic_order": "none"}, "notes_on_the_results": {"notes": ["The Born charges, as means over directions and each element's atoms, are 3.89 for La, 3.35 for In and −1.21 for F. A line's dipole needn't follow from the mean Born charges, since their principal values run from −2.30 to −0.66 for F. A flat surface's strongest phonon polariton, at which the permittivity is −1, lies at 528 cm⁻¹.", "The lowest vibration at Γ, at 4i cm⁻¹, is too near zero to tell whether the crystal would distort."]}, "run_times": {"this_property": ["r²SCAN DFPT Γ-point phonons, permittivity and Born charges with their ground state (8 atoms, 4×4×4 k-mesh, further k-points of its own for the field's response): 37 s on 4 vCPUs (Intel Xeon)."]}}